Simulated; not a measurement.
{"material": "amorphous Al₈₀Hf₂₀ oxynitride with 8% N", "family": "amorphous high-κ oxides", "design": {"base": "Al", "second": "Hf", "second_percent": 20, "third": null, "third_percent": 0, "fourth": null, "fourth_percent": 0, "nitrogen": 8}, "nominal_atomic_percent": {"Al": 31.52, "Hf": 7.88, "N": 4.85, "O": 55.76}, "method": "One cell of this glass, which learned potentials quenched from the melt and DFT then relaxed. One cell's values scatter about the glass's. Springs kept the hot anions from pairing. So fast a quench leaves more disorder than a real glass has, and the composition may really crystallise or unmix. VASP then calculated the cells in r²SCAN+rVV10 at one k-point, without spin. A cell counts as relaxed if no force is over 0.15 eV/Å. A learned potential proposes how the ions follow a strain or a field, and directions in which it slides are pinned. That can leave one cell's modulus a fifth too high. The moduli are Voigt's averages, an upper bound. Neighbours are counted within 1.32 times the cation's usual distance to its three nearest anions, and their means are over the cations. The mean bond length averages each kind of bond's median. The formation energy is from the elements' crystals and molecules, whose runs had their own cutoff and k-meshes, with no correction. The electrons' responses are plain r²SCAN's. The spectrum is of independent electrons on a finer mesh, with the empty bands raised by HSE06's shift. Tauc's line is fitted where α is 30,000 to 200,000 per cm, and no gap is given where it ends well below the cells' lowest transitions. The index is at 633 nm, from ε∞ in a finite field, with that spectrum's dispersion.", "check_against_measurements": {"summary": "Against measurements on dense films and bulk glasses of oxides and oxynitrides, this method's mean error, and its root-mean-square error in a change, were: density 1% low and 5% (45 cases); Young's modulus 18% low and 21% (29 cases); index 1% high and 3% (34 cases); dielectric constant κ 3% low and 37% (76 cases); Tauc gap 13% low and 23% (31 cases, and 1 with no value). Over amorphous materials of all sorts, they were 1% high and 2% for 50 bond lengths, and 1% high and 13% for 53 coordination numbers. No formation energy or thermal conductivity was compared.", "properties": {"density": {"bar": "met", "least_change_taken_as_resolved": "12%"}, "Young's modulus": {"bar": "missed, with an error in a change of 21% (23% among films), against a bar of 11% and 64% for predicting no change", "least_change_taken_as_resolved": "26%"}, "refractive index": {"bar": "missed, with an error in a change of 4.1% among films, against a bar of 3.5% and 19% for predicting no change", "least_change_taken_as_resolved": "7%"}, "dielectric constant κ": {"bar": "missed, with an error in a change of 37% (45% among films), against a bar of 15% and 90% for predicting no change", "least_change_taken_as_resolved": "57%"}, "Tauc gap": {"bar": "missed, with an error in a change of 23%, against a bar of 9% and 39% for predicting no change", "least_change_taken_as_resolved": "26%"}, "mean bond length": {"bar": "missed, with an error in a change of 2.7% among films, against a bar of 2% and 22% for predicting no change", "least_change_taken_as_resolved": "4%"}, "mean coordination number": {"bar": "missed, with an error in a change of 13% (15% among films), against a bar of 10% and 69% for predicting no change", "least_change_taken_as_resolved": "17%"}}}, "atoms_in_the_cell": {"Al": 31, "Hf": 8, "N": 5, "O": 55}, "density_g_per_cm3": 4.626, "youngs_modulus_gpa": 131.597, "mean_coordination": 4.615, "mean_bond_length_angstrom": 1.875, "formation_energy_ev_per_atom": -3.122, "bulk_modulus_gpa": 101.873, "shear_modulus_gpa": 51.217, "failures": [], "structure_from_the_learned_potential": {"cubic_cell_side_angstrom": 10.505, "positions_angstrom": {"Al": [[1.219, 5.517, 9.928], [0.351, 0.204, 1.15], [2.109, 10.352, 3.74], [8.737, 4.696, 9.47], [6.91, 5.503, 3.846], [6.195, 5.558, 9.713], [10.14, 3.578, 4.347], [9.247, 1.814, 10.035], [6.103, 9.195, 5.895], [6.832, 4.275, 7.177], [8.606, 7.793, 4.584], [3.675, 4.47, 1.239], [4.72, 2.979, 9.375], [5.51, 1.136, 6.983], [9.89, 0.269, 4.351], [1.867, 7.859, 1.134], [2.063, 0.731, 6.806], [10.261, 9.252, 7.27], [4.193, 7.303, 10.385], [0.815, 7.657, 3.786], [1.943, 3.571, 7.799], [8.007, 0.374, 1.497], [6.883, 3.276, 1.262], [4.417, 1.687, 1.954], [7.926, 7.126, 7.409], [3.456, 9.824, 1.252], [5.182, 10.446, 9.597], [7.776, 9.999, 8.541], [6.748, 10.363, 3.6], [4.658, 7.084, 6.305], [6.945, 8.418, 0.658]], "Hf": [[2.371, 8.318, 8.412], [6.317, 2.661, 4.548], [4.142, 7.293, 3.45], [9.498, 2.046, 6.946], [1.07, 3.104, 1.818], [2.998, 4.321, 4.474], [0.407, 5.8, 6.47], [9.338, 6.042, 1.748]], "N": [[2.08, 7.11, 10.002], [3.737, 8.035, 1.513], [0.371, 1.882, 0.439], [7.821, 1.931, 0.635], [7.706, 5.577, 8.274]], "O": [[0.546, 7.127, 2.078], [8.726, 8.603, 8.071], [0.719, 7.699, 7.249], [8.292, 7.433, 1.025], [0.611, 0.463, 2.916], [0.991, 2.137, 7.268], [0.894, 4.921, 8.329], [6.022, 0.543, 5.159], [6.722, 4.699, 5.426], [6.802, 9.779, 9.968], [1.323, 3.261, 3.961], [5.996, 7.318, 10.112], [4.478, 5.522, 0.035], [6.864, 3.961, 2.955], [8.486, 6.306, 3.615], [7.279, 8.912, 4.626], [5.953, 6.745, 3.143], [1.295, 10.022, 7.902], [10.021, 5.413, 10.438], [3.425, 5.452, 2.752], [9.895, 4.135, 2.63], [9.439, 2.041, 4.852], [9.555, 0.0, 6.197], [9.325, 10.079, 0.683], [3.992, 9.096, 9.491], [5.104, 3.168, 0.706], [1.041, 6.17, 4.638], [8.395, 0.423, 3.277], [4.097, 5.965, 5.116], [6.666, 9.611, 1.962], [7.455, 4.745, 0.316], [4.475, 3.053, 4.786], [1.919, 4.557, 0.705], [10.021, 8.754, 4.196], [9.775, 4.165, 6.013], [4.405, 0.594, 0.531], [3.475, 0.3, 2.763], [1.711, 9.614, 0.842], [3.153, 2.929, 2.169], [4.596, 8.516, 5.206], [5.636, 4.234, 8.519], [6.373, 10.096, 7.428], [9.052, 6.943, 6.069], [5.956, 1.529, 2.843], [9.157, 3.165, 8.764], [5.418, 1.483, 8.775], [3.077, 3.187, 8.994], [3.636, 7.086, 7.656], [6.879, 2.492, 6.659], [6.336, 7.521, 6.739], [1.461, 0.286, 5.249], [3.773, 0.881, 6.846], [2.157, 4.47, 6.295], [2.26, 8.57, 3.655], [8.966, 0.76, 8.551]]}}, "structure_relaxed_by_dft": {"cubic_cell_side_angstrom": 10.488, "positions_angstrom": {"Al": [[1.222, 5.499, 9.909], [0.345, 0.204, 1.143], [2.107, 10.338, 3.74], [8.723, 4.69, 9.461], [6.898, 5.501, 3.836], [6.185, 5.554, 9.685], [10.112, 3.572, 4.333], [9.246, 1.822, 10.007], [6.082, 9.182, 5.9], [6.837, 4.279, 7.167], [8.59, 7.788, 4.581], [3.67, 4.458, 1.235], [4.709, 2.987, 9.36], [5.507, 1.14, 6.973], [9.874, 0.265, 4.341], [1.86, 7.852, 1.126], [2.051, 0.734, 6.809], [10.246, 9.235, 7.248], [4.172, 7.28, 10.342], [0.818, 7.638, 3.781], [1.926, 3.557, 7.777], [7.994, 0.369, 1.495], [6.879, 3.278, 1.259], [4.418, 1.681, 1.957], [7.915, 7.122, 7.404], [3.455, 9.809, 1.248], [5.168, 10.439, 9.57], [7.771, 9.982, 8.547], [6.729, 10.344, 3.6], [4.652, 7.055, 6.304], [6.913, 8.4, 0.661]], "Hf": [[2.368, 8.305, 8.393], [6.333, 2.662, 4.548], [4.127, 7.283, 3.445], [9.449, 2.047, 6.92], [1.067, 3.093, 1.816], [2.999, 4.303, 4.455], [0.411, 5.783, 6.451], [9.325, 6.042, 1.741]], "N": [[2.073, 7.102, 9.979], [3.73, 8.017, 1.499], [0.383, 1.879, 0.424], [7.833, 1.937, 0.641], [7.696, 5.575, 8.268]], "O": [[0.549, 7.117, 2.075], [8.725, 8.589, 8.069], [0.731, 7.688, 7.214], [8.271, 7.424, 1.013], [0.611, 0.463, 2.911], [0.975, 2.134, 7.244], [0.89, 4.918, 8.306], [6.017, 0.548, 5.167], [6.726, 4.691, 5.414], [6.78, 9.767, 9.961], [1.31, 3.255, 3.957], [5.977, 7.307, 10.084], [4.466, 5.501, 0.022], [6.841, 3.96, 2.947], [8.477, 6.302, 3.611], [7.261, 8.902, 4.63], [5.948, 6.75, 3.132], [1.282, 10.009, 7.9], [10.011, 5.402, 10.422], [3.427, 5.44, 2.743], [9.869, 4.124, 2.612], [9.413, 2.035, 4.83], [9.529, 10.487, 6.183], [9.306, 10.049, 0.679], [3.98, 9.093, 9.463], [5.096, 3.161, 0.708], [1.052, 6.14, 4.614], [8.38, 0.404, 3.272], [4.076, 5.95, 5.11], [6.642, 9.594, 1.962], [7.435, 4.743, 0.31], [4.486, 3.055, 4.812], [1.92, 4.543, 0.704], [10.01, 8.74, 4.192], [9.74, 4.16, 5.996], [4.4, 0.6, 0.528], [3.478, 0.297, 2.767], [1.711, 9.608, 0.841], [3.157, 2.925, 2.191], [4.58, 8.494, 5.208], [5.623, 4.233, 8.49], [6.371, 10.082, 7.428], [9.035, 6.934, 6.062], [5.947, 1.521, 2.854], [9.148, 3.169, 8.735], [5.419, 1.497, 8.758], [3.063, 3.174, 8.973], [3.649, 7.055, 7.673], [6.904, 2.488, 6.654], [6.323, 7.512, 6.736], [1.453, 0.275, 5.251], [3.766, 0.858, 6.853], [2.151, 4.453, 6.277], [2.265, 8.555, 3.659], [8.954, 0.762, 8.538]]}}, "run_times": ["melt and quench on the learned potential PET-MAD-S 1.6 (with VASP's single points, to correct its pressure), 6 runs (99 to 104 atoms): 5,919 to 6,550 s each on 4 vCPUs (AMD EPYC).", "r²SCAN+rVV10 relaxation in VASP, 6 runs (99 to 104 atoms): 188 to 451 s each on 16 vCPUs (AMD EPYC, Intel Xeon).", "r²SCAN response to a field in VASP, 4 runs (99 to 104 atoms): 1,017 to 1,227 s each on 16 vCPUs (AMD EPYC).", "r²SCAN+rVV10 force constants in VASP, 4 runs (99 to 104 atoms): 610 to 734 s each on 16 vCPUs (AMD EPYC, Intel Xeon).", "r²SCAN+rVV10 elastic constants in VASP, 6 runs (99 to 104 atoms): 638 to 1,518 s each on 16 vCPUs (AMD EPYC, Intel Xeon).", "HSE06 levels in VASP, 4 runs (99 to 104 atoms): 127 to 190 s each on 16 vCPUs (AMD EPYC, Intel Xeon).", "r²SCAN optical spectrum in VASP, 4 runs (99 to 104 atoms): 456 to 903 s each on 16 vCPUs (AMD EPYC, Intel Xeon)."]}